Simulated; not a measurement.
{"formula": "InAl3Sb4", "space_group": "P-43m", "property": "point defect", "of": {"defect": "interstitial H"}, "method": {"name": "r²SCAN+rVV10 supercell at one k-point, searched from several starting structures in PBEsol, corrected for its size, and set against HSE06's band edges", "program": "VASP 6.6.1, with our DFT code for the band edges and the permittivity, and pydefect 0.10.1 for the correction", "known_error": "Hydrogen's levels were 0.07 eV from measured ones on average in eight semiconductors; formation energies were 0.5 eV off for Schottky and Frenkel pairs, nearly all in halides, and a like calculation of neutral oxygen vacancies was 0.8 eV off."}, "notes": ["Charges from +1 to −1 were calculated, in a supercell of 48 atoms whose images lie 10.8 Å apart. There, at one mean-value k-point, away from Γ, VASP relaxed ten defect structures with PBEsol, and then, with r²SCAN+rVV10, the best at each charge that the defect held. A relaxation stops, often at its first step in the second functional, once it is predicted to gain under 4 meV more in the first or 8 meV in the second, and that gain is counted. One that runs out of steps may have up to 50 meV left. The size correction (after Kumagai and Oba) uses a static permittivity of 12.5.", "H₂ is taken as no richer than at 1000 K and 1 bar, and all else is at 0 K.", "Only its likeliest places were calculated, so a lower one may have been missed. Only the nearest neighbours are listed, so longer bonds may be left out.", "The remaining notes are on the crystal's structure and ground state.", "Without spin–orbit coupling, a narrow gap in r²SCAN+rVV10 of a compound of Sb, Te, Hg or Tl can be too wide as well as too narrow.", "With spin–orbit coupling a gap in r²SCAN+rVV10 is usually too narrow, so it needn't be nearer the real one than the gap without."], "caution": "Some of these results are doubtful; see the notes after them.", "values": {"host_band_gap_eV": 1.51, "stable_charges": [1, -1], "transition_levels": [{"charges": "+1/-1", "above_valence_band_eV": 0.54, "below_conduction_band_eV": 0.96}], "formation_energy_with_fermi_level_at_valence_band_top_eV": {"+1": 1.41, "-1": 2.49}, "formation_energy_with_fermi_level_in_mid_gap_eV": 1.74, "growth_for_these_energies": {"favours_the_defect": "most", "chemical_potentials_from_elements_at_0_K_eV": {"H": -0.71}, "in_equilibrium_with": ["H₂ gas at 1000 K and 1 bar"]}}, "structure": {"cell": {"a": 6.245}, "sites": [["In", "1a", 0, 0, 0], ["Al", "3c", 0, 0.5, 0.5], ["Sb", "4e", 0.2582, 0.2582, 0.2582]], "relaxed_in": "r²SCAN+rVV10", "starting_structure": "an ordered model of a disordered alloy, made by putting other elements into a structure from the Materials Project or the Crystallography Open Database and relaxing it with the learned potential PET-OMat"}, "ground_state": {"method": "r²SCAN+rVV10", "program": "our DFT code", "energy_above_hull_meV_per_atom": 6, "magnetic_order": "none"}, "notes_on_the_results": {"notes": ["Aligned by the mean electrostatic potential, HSE06's valence-band top lies 0.18 eV below r²SCAN+rVV10's, and its conduction-band bottom 0.16 eV above r²SCAN+rVV10's, whose gap is 1.17 eV with the supercell's settings. These values leave out spin–orbit coupling, which narrows the ground state's gap by 0.21 eV. Unless it is said below, a deep level stays put while those edges move, so its depth changes by that edge's shift.", "The level (+1/−1) takes more than one electron at once (negative U), and there the charge 0 lies 0.44 eV higher with its hole self-trapped (and its self-interaction taken out).", "At a charge of +1, it has 1 Sb at 1.76 Å and 1 Al at 1.78 Å. At a charge of −1, it has 2 Al at 1.80 to 1.84 Å.", "These further numbers aren't settled. The distortion that traps the hole costs 0.57 eV, so that its light would peak at 0.83 eV.", "With the Fermi level at the valence-band top, the formation energy is 2.38 eV at a charge of 0. By these runs that charge is never stable."]}, "run_times": {"this_property": ["Our DFT code, r²SCAN single point, 2 runs (8 atoms): 6 s (54 k-points) and 9 s (256 k-points) on 4 vCPUs (AMD EPYC).", "Our DFT code, r²SCAN single point with band energies, 3 runs (8 atoms): from 7 s (54 k-points, bands at 19 k-points) to 7 s (5×5×5 k-mesh, bands at 4 k-points) on 4 vCPUs (AMD EPYC), summing to 21 s.", "Our DFT code, HSE06 single point (8 atoms, 54 k-points): 21 s on 16 vCPUs (AMD EPYC).", "Our DFT code, r²SCAN DFPT Γ-point phonons, permittivity and Born charges with their ground state (8 atoms, 5×5×5 k-mesh, 7×7×7 k-mesh for the density and further k-points of its own for the field's response): 38 s on 16 vCPUs (AMD EPYC).", "pydefect, finite-size charge corrections, 13 runs: 2 to 3 s each on 4 vCPUs (AMD EPYC), summing to 28 s.", "Its runs, timed or not, include those on the perfect crystal, and any on an element, but not those behind its hull of competing phases."]}}